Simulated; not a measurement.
{"conductor": "Ru (hcp)", "boundary": "(20-21)[1-210] symmetric tilt boundary", "disorientation_deg": 31, "guest": "Ti", "series": ["The resistance that guests add to the (20-21)[1-210] symmetric tilt boundary of Ru (hcp)", "The resistance that Ti adds to conductors' grain boundaries"], "method": "Landauer transmission at zero bias between two semi-infinite perfect crystals, from plane-wave PAW DFT in our DFT code, in r²SCAN, PBEsol and LAK (the meta-GGA of Lebeda, Aschebrock and Kümmel), all on one structure. The junction's potential comes from a slab of 86 atoms, with about 15 Å or more of each crystal, k-points that span 38 Å or more, a Gaussian smearing of 0.1 eV and no search for lower electronic states. Each crystal's potential comes from a bulk run of its own. The plane waves fade out smoothly around 450 eV in r²SCAN, 360 eV in PBEsol and 570 eV in LAK. The conductance per area, G, is averaged over the electrons' energies at 300 K, with the atoms at rest, and is summed over 1,482 inequivalent k-points in r²SCAN, which the program refined. With G₁ and G₂ the perfect crystals' ballistic conductances, the specific resistance is 1/G − (1/G₁ + 1/G₂)/2, a formula that takes the arriving electrons' directions to be randomised. 1 fΩ m² is 10⁻¹⁵ Ω m². Those sizes and methods are of the cell with 4.18 guests per nm². The clean boundary has the same cutoffs, in its own repeat.", "structure_found_by": "The clean boundary is flat, ordered and at 0 K. 1,447 trials on interatomic potentials, ranked by the learned potential PET-MAD, proposed its forms. r²SCAN relaxed the best in a periodic bicrystal, whose boundaries are about 13 Å apart, and this is the lowest that ended soundly, or the simplest that ties with it. It was then set between two perfect crystals at r²SCAN's lattice, which were held at the offset of that bicrystal's grains, and r²SCAN relaxed the 19 Å between them again, in a slab with about 7 Å or more of each. At 1.39 guests per nm², a learned potential proposed the guest's sites, r²SCAN relaxed 7 of them, and the lowest sound one was taken. Each denser cell starts from that site in a smaller repeat, with no new search, so it needn't be the lowest form at its coverage, and whether it would form wasn't calculated. Every cell was relaxed as a bicrystal with guests at one of its two boundaries, whose grains could part and slide, and then between perfect crystals as the clean one was. The guests are an ordered array, and not a random one. The dilute guest had no moment over 0.1 μB, so no cell has spin.", "tests": "On 15 ordered grain boundaries in 11 conductors, 25 Å of each crystal in the slab changed the resistance by at most 0.5%. Relaxing a region about 10 Å thicker around each of those boundaries changed its resistance by at most 2%. As a second code, SIESTA with TBtrans repeated 200 of our smaller ordered boundaries in PBEsol, on the same structures and by the same formula. Of those, 95 had a guest, and 183 were drawn at random. It gave no result on 2 more. Our DFT code's whole resistance differed from SIESTA's by a median 1.3%, and by at most 20%. In seven null tests, in which the guest was the host's own atom in a shaken supercell, the resistance came within 1.5% of the clean boundary's, and our margin for a real change is twice that. Without the refined run, what the guests add in the main method moved by a median 0.2% of the clean boundary's resistance, and by at most 3%, in 51 cells of 19 cases. A null test at copper's coherent twin was then 3.6% off, so without that run the margin is 7% at a boundary that reflects under a tenth.", "lab_check": "We found no usable measurement of what a known amount of an impurity adds to a boundary's resistance. On elemental metals' clean boundaries this method missed its lab check, as in earlier studies, since real polycrystals resisted up to several times as much.", "the_dilute_site": {"about": "In r²SCAN, PBEsol and RPBE, on r²SCAN's structures, scaled to each method's lattice, at a fixed length and at 0 K. A negative energy favours the boundary over the guest's lowest site in the bulk. In 20 tests, twice the area moved such an energy by about 0.04 eV on average (3 to 6% of the mean size), and by 0.2 eV at most. The lab check above isn't of these energies.", "sort": "in place of Ru", "distance_from_the_boundary's_plane_A": 0.0, "segregation_energy_eV": {"r²SCAN": -0.49, "PBEsol": -0.5, "RPBE": -0.48}}, "by_coverage": [{"guests_per_nm2": 1.39, "guests'_spacing_along_their_rows_and_between_those_A": [8.1, 8.9], "doubts": ["Some of these results are doubtful; see the notes after them."], "results": {"r²SCAN": {"specific_resistance_fOhm_m2": 0.558, "conductance_per_fOhm_m2": 0.8172, "perfect_crystal's_ballistic_conductance_per_fOhm_m2": 1.5, "percent_of_channels_reflected": 45.6, "program's_estimate_of_the_k_sum's_error_in_the_conductance_percent": 0.8}, "PBEsol": {"specific_resistance_fOhm_m2": 0.564, "conductance_per_fOhm_m2": 0.811, "perfect_crystal's_ballistic_conductance_per_fOhm_m2": 1.49, "percent_of_channels_reflected": 45.7, "program's_estimate_of_the_k_sum's_error_in_the_conductance_percent": 0.8}, "LAK": {"specific_resistance_fOhm_m2": 0.557, "conductance_per_fOhm_m2": 0.8185, "perfect_crystal's_ballistic_conductance_per_fOhm_m2": 1.5, "percent_of_channels_reflected": 45.6, "program's_estimate_of_the_k_sum's_error_in_the_conductance_percent": 0.8}}, "clean_boundary's_specific_resistance_fOhm_m2": {"r²SCAN": 0.466, "PBEsol": 0.472, "LAK": 0.466}, "added_resistance_fOhm_m2": {"r²SCAN": 0.091, "PBEsol": 0.092, "LAK": 0.091}, "added_as_percent_of_the_clean": {"r²SCAN": 20, "PBEsol": 19, "LAK": 19}, "agreement": "All 3 methods with a value have it raise the resistance, by 19% to 20%.", "in_r²SCAN": {"guest's_neighbours_within_1.25_times_its_shortest_bonds_A": {"Ru": [2.69, 2.69, 2.71, 2.71, 2.72, 2.72, 2.77, 2.77, 2.82, 2.82, 2.82, 2.82]}, "widening_over_the_clean_boundary_A": 0.02, "grains'_slide_from_the_start_A": 0.0, "largest_change_in_a_distance_under_3.5_A_from_the_start_A": 0.01, "guest's_Bader_charge_e": 1.47}, "notes_on_the_results": {"doubts": ["In r²SCAN and PBEsol and LAK this cell or the clean one lacks the second, refined self-consistent run, so their difference is less sure.", "In the transmission's longer slab r²SCAN leaves a force of 0.17 eV/Å on a relaxed atom."]}}, {"guests_per_nm2": 4.18, "guests'_spacing_along_their_rows_and_between_those_A": [2.7, 8.8], "doubts": ["Some of these results are doubtful; see the notes after them."], "results": {"r²SCAN": {"specific_resistance_fOhm_m2": 0.639, "conductance_per_fOhm_m2": 0.7668, "perfect_crystal's_ballistic_conductance_per_fOhm_m2": 1.5, "percent_of_channels_reflected": 49.0, "program's_estimate_of_the_k_sum's_error_in_the_conductance_percent": 0.6}, "PBEsol": {"specific_resistance_fOhm_m2": 0.636, "conductance_per_fOhm_m2": 0.7662, "perfect_crystal's_ballistic_conductance_per_fOhm_m2": 1.49, "percent_of_channels_reflected": 48.7, "program's_estimate_of_the_k_sum's_error_in_the_conductance_percent": 0.6}, "LAK": {"specific_resistance_fOhm_m2": 0.646, "conductance_per_fOhm_m2": 0.7634, "perfect_crystal's_ballistic_conductance_per_fOhm_m2": 1.51, "percent_of_channels_reflected": 49.3, "program's_estimate_of_the_k_sum's_error_in_the_conductance_percent": 0.6}}, "clean_boundary's_specific_resistance_fOhm_m2": {"r²SCAN": 0.466, "PBEsol": 0.472, "LAK": 0.466}, "added_resistance_fOhm_m2": {"r²SCAN": 0.173, "PBEsol": 0.164, "LAK": 0.179}, "added_as_percent_of_the_clean": {"r²SCAN": 37, "PBEsol": 35, "LAK": 38}, "agreement": "All 3 methods with a value have it raise the resistance, by 35% to 38%.", "in_r²SCAN": {"guest's_neighbours_within_1.25_times_its_shortest_bonds_A": {"Ru": [2.67, 2.67, 2.75, 2.75, 2.75, 2.75, 2.85, 2.85, 2.86, 2.86], "Ti": [2.7, 2.7]}, "widening_over_the_clean_boundary_A": 0.06, "grains'_slide_from_the_start_A": 0.01, "largest_change_in_a_distance_under_3.5_A_from_the_start_A": 0.08, "guest's_Bader_charge_e": 1.31}, "notes_on_the_results": {"doubts": ["In r²SCAN and PBEsol and LAK this cell or the clean one lacks the second, refined self-consistent run, so their difference is less sure.", "In the transmission's longer slab r²SCAN leaves a force of 0.17 eV/Å on a relaxed atom."]}}], "the_boundary": {"about": "In r²SCAN, for the clean boundary in the periodic bicrystal. A bond joins atoms within 3.24 Å. An atom is disturbed if its neighbours lie, as a root mean square, over a tenth of the shortest bond from their places in either grain.", "lattice_constants_A": [2.704, 2.704, 4.262], "energy_J_m2": 1.03, "excess_volume_A3_per_A2": 0.12, "repeat's_area_A2": 23.9, "the_boundary's_plane_is": "a mirror", "disturbed_atoms_per_nm2": 25.1, "net_bonds_missing_per_nm2": 12.5, "shortest_distances_A": {"bicrystal": {"Ru–Ru": 2.35}, "bulk": {"Ru–Ru": 2.64}}}, "structure_at_4.18_guests_per_nm2": {"guest's_place_among_the_atoms_between_counted_from_0": 16, "repeat_in_the_plane_A": [[2.7041, 0.0, 0.0], [-1.352, 8.8405, 0.0]], "lower_crystal": {"fills_the_heights_below_A": 2.879, "vectors_A": [[-2.7041, 0.0, 0.0], [-1.3521, -8.8405, 0.0], [0.0, -4.1101, 1.1291]], "atoms_A": [["Ru", -1.352, 9.456, 4.479], ["Ru", 0.0, 7.608, 5.796]]}, "atoms_between_A": [["Ru", 0.0, 4.726, 3.36], ["Ru", 1.352, 6.986, 3.539], ["Ru", 0.0, 0.613, 4.481], ["Ru", 1.352, 2.878, 4.665], ["Ru", 1.352, 5.348, 5.607], ["Ru", 0.0, 7.609, 5.801], ["Ru", 1.352, 1.232, 6.729], ["Ru", 0.0, 3.493, 6.92], ["Ru", 0.0, 5.976, 7.872], ["Ru", 1.352, 8.235, 8.059], ["Ru", 0.0, 1.852, 9.024], ["Ru", 1.352, 4.108, 9.149], ["Ru", 1.352, 6.572, 10.134], ["Ru", 1.352, -0.009, 10.336], ["Ru", 1.352, 2.481, 11.208], ["Ru", 0.0, 4.723, 11.404], ["Ti", 0.003, 7.219, 12.564], ["Ru", 0.0, 0.678, 12.564], ["Ru", 0.0, 4.722, 13.723], ["Ru", 1.352, 2.48, 13.92], ["Ru", 1.352, -0.01, 14.792], ["Ru", 1.352, 6.57, 14.994], ["Ru", 1.352, 4.106, 15.979], ["Ru", 0.0, 1.85, 16.104], ["Ru", 1.352, 8.233, 17.068], ["Ru", 0.0, 5.974, 17.256], ["Ru", 0.0, 3.491, 18.207], ["Ru", 1.352, 1.23, 18.399], ["Ru", 0.0, 7.606, 19.327], ["Ru", 1.352, 5.345, 19.521], ["Ru", 1.352, 2.876, 20.463], ["Ru", 0.0, 0.611, 20.647], ["Ru", 1.352, 6.983, 21.589], ["Ru", 0.0, 4.724, 21.768]], "upper_crystal": {"fills_the_heights_above_A": 22.249, "vectors_A": [[2.7041, 0.0, 0.0], [1.3521, 8.8405, 0.0], [0.0, 4.1101, 1.1291]], "atoms_A": [["Ru", 2.704, -0.615, 17.074], ["Ru", 1.352, 1.233, 18.391]]}}, "run_times": ["r²SCAN relaxation between two leads, in our DFT code (58 atoms): 13 s on one H200.", "r²SCAN relaxation of a bicrystal and its third vector, in our DFT code, 2 runs (132 atoms): 54 to 244 s each on 32 vCPUs (AMD EPYC, Intel Xeon).", "r²SCAN relaxation between two leads, in our DFT code, 2 runs (58 to 174 atoms): 147 to 668 s each on 32 vCPUs (AMD EPYC 9755).", "r²SCAN transmission in our DFT code, 2 runs (86 to 258 atoms): 137 to 317 s each on one H100.", "PBEsol transmission in our DFT code, 2 runs (86 to 258 atoms): 141 to 321 s each on one H100.", "LAK transmission in our DFT code, 2 runs (86 to 258 atoms): 157 to 408 s each on one H100.", "r²SCAN transmission in our DFT code (86 atoms): 397 s on 32 vCPUs (AMD EPYC).", "PBEsol transmission in our DFT code (86 atoms): 585 s on 32 vCPUs (Intel Xeon).", "LAK transmission in our DFT code (86 atoms): 2,266 s on 32 vCPUs (AMD EPYC 9755).", "r²SCAN relaxation of a bicrystal and its third vector, in our DFT code, 2 runs (44 atoms): 81 to 118 s each on 16 vCPUs (Intel Xeon, Intel Xeon 6975P-C)."]}